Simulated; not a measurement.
{"series": "Films of LaOs2Si2 (space group I4/mmm) with diffuse faces", "what_changes": "the face and the current's direction", "about": "These values are gathered from the members' own records, and the series may have further members that aren't given here. A pair of members is compared in the methods that have both. The methods disagree on it if two put it in opposite orders, each by more than any stated margin, and it's otherwise too close to tell if one is within that margin. Signs are counted likewise. A percentage is null where the mean size is within the margin. Agreement between methods doesn't show that they're right.", "quantities": [{"quantity": "the resistivity at 10 nm and 295 K, in µΩ cm", "methods_and_checks": ["Plane-wave PAW DFT, on perfect crystals, each at its functional's own 0 K lattice. Each film or square line is a flawless single crystal at 295 K, with the bulk's bands, and with walls that are assumed to scatter every electron diffusely. Grain boundaries, liners, surface states and confinement are left out, so the narrowest widths only show that model's limit. It's solved in the relaxation-time approximation, in which each state takes the transport time of the nearest patch of the Fermi surface in the bulk's full Boltzmann solution for scattering by phonons. A mean is over 192 evenly spread orientations, as for long grains in series. This model passed its lab check on elemental metals' films. With diffuse faces the main method differed from 16 measured rises in resistivity of thin single-crystal films, of 6 elemental metals and nearly all from one laboratory, by 39% on average (12 too low), where our limit for passing is 50%, and gave about half of the one magnet's. It differed from 12 less certain values by a factor of 1.5 on average. An earlier study of this model missed a stricter limit on more films. Lines are unchecked. No compound has a firm check. The indices count a conventional cell whose a, b and c are 4.23, 4.23 and 10.02 Å."], "members": [{"member": "(001), with the current along [100]", "r²SCAN": 39.7, "PBEsol": 33.7, "RPBE": 36.9, "r²SCAN with spin–orbit coupling": 42.6}, {"member": "(001), with the current at right angles to [100]", "r²SCAN": 39.7, "PBEsol": 33.7, "RPBE": 36.9, "r²SCAN with spin–orbit coupling": 42.6}, {"member": "(100), with the current along [010]", "r²SCAN": 37.0, "PBEsol": 32.4, "RPBE": 35.9, "r²SCAN with spin–orbit coupling": 39.6}, {"member": "(100), with the current at right angles to [010]", "r²SCAN": 14.9, "PBEsol": 13.8, "RPBE": 15.9, "r²SCAN with spin–orbit coupling": 17.2}, {"member": "(110), with the current along [1-11]", "r²SCAN": 20.9, "PBEsol": 18.9, "RPBE": 21.3, "r²SCAN with spin–orbit coupling": 23.4}, {"member": "(110), with the current at right angles to [1-11]", "r²SCAN": 30.4, "PBEsol": 27.2, "RPBE": 29.9, "r²SCAN with spin–orbit coupling": 33.0}, {"member": "(101), with the current along [010]", "r²SCAN": 39.5, "PBEsol": 34.5, "RPBE": 37.9, "r²SCAN with spin–orbit coupling": 41.9}, {"member": "(101), with the current at right angles to [010]", "r²SCAN": 18.5, "PBEsol": 17.0, "RPBE": 19.2, "r²SCAN with spin–orbit coupling": 20.6}, {"member": "(111), with the current along [1-10]", "r²SCAN": 35.5, "PBEsol": 31.6, "RPBE": 34.6, "r²SCAN with spin–orbit coupling": 38.2}, {"member": "(111), with the current at right angles to [1-10]", "r²SCAN": 16.4, "PBEsol": 15.2, "RPBE": 17.3, "r²SCAN with spin–orbit coupling": 18.6}], "agreement": {"margin": 0.3, "all methods": {"on_each_member's_sign": {"agree": 10, "disagree": 0}, "on_each_pair's_order": {"agree": 42, "disagree": 2, "too_close_to_tell": 1}}, "PBEsol against r²SCAN": {"on_each_member's_sign": {"agree": 10, "disagree": 0}, "on_each_pair's_order": {"agree": 42, "disagree": 0, "too_close_to_tell": 3}, "mean_difference": -3.45, "mean_absolute_difference_as_percent_of_the_mean_size": 11.8, "mean_absolute_difference_in_changes_between_members_as_percent_of_their_mean_size": 19.0}, "RPBE against r²SCAN": {"on_each_member's_sign": {"agree": 10, "disagree": 0}, "on_each_pair's_order": {"agree": 42, "disagree": 0, "too_close_to_tell": 3}, "mean_difference": -0.67, "mean_absolute_difference_as_percent_of_the_mean_size": 4.3, "mean_absolute_difference_in_changes_between_members_as_percent_of_their_mean_size": 14.0}, "r²SCAN with spin–orbit coupling against r²SCAN": {"on_each_member's_sign": {"agree": 10, "disagree": 0}, "on_each_pair's_order": {"agree": 42, "disagree": 0, "too_close_to_tell": 3}, "mean_difference": 2.52, "mean_absolute_difference_as_percent_of_the_mean_size": 8.6, "mean_absolute_difference_in_changes_between_members_as_percent_of_their_mean_size": 2.7}}}]}